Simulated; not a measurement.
{"formula": "Cs2AgLuCl6", "space_group": "Fm-3m", "property": "effective masses", "method": {"name": "r²SCAN+rVV10 without spin–orbit coupling or phonons, as the bare bands' conductivity masses, averaged over each edge's carriers at 300 K", "program": "The DFT code and BoltzTraP2 26.3.1", "known_error": "In our tests against HSE06 with spin–orbit coupling, r²SCAN's mean masses were 8% off for the electrons of 12 semiconductors and 13% off for the holes of nine, which were mostly too light."}, "notes": ["The distance to the next band is the least at one k-point, among the states within 0.1 eV of the edge.", "Spin–orbit coupling splits a degenerate valence top, and in our tests on nine cubic crystals made the holes' density-of-states mass 1.8 times lighter.", "The remaining notes are on the crystal's structure and ground state.", "r²SCAN+rVV10 puts Cu's and Ag's filled d levels too high, so such a compound's gap is typically 1 to 2 eV too narrow, and can close."], "structure": {"cell": {"a": 10.534}, "sites": [["Cs", "8c", 0.25, 0.25, 0.25], ["Ag", "4a", 0, 0, 0], ["Lu", "4b", 0.5, 0.5, 0.5], ["Cl", "24e", 0.2563, 0, 0]], "relaxed_in": "r²SCAN+rVV10", "starting_structure": "a calculated one from the Materials Project"}, "values": {"electron_mass_mₑ": 0.37, "electron_density_of_states_mass_mₑ": 0.37, "effective_density_of_conduction_states_at_300_K_per_cm3": 5.5e+18, "conduction_bottom_at": "Γ", "distance_to_the_next_conduction_band_eV": 0.6, "hole_mass_mₑ": 1.2, "hole_density_of_states_mass_mₑ": 8.9, "effective_density_of_valence_states_at_300_K_per_cm3": 6.7e+20, "valence_top_at": "L", "distance_to_the_next_valence_band_eV": 0.0}, "ground_state": {"method": "r²SCAN+rVV10", "program": "dft", "energy_above_hull_meV_per_atom": 0, "magnetic_order": "none"}, "notes_on_the_results": {"notes": ["Two bands meet at the valence top, to within 5 meV."]}, "run_times": {"this_property": ["r²SCAN+rVV10 single point with band energies (10 atoms, 3×3×3 k-mesh, bands at 16 k-points): 9 s on 4 vCPUs (Intel Xeon).", "r²SCAN+rVV10 single point with band energies, 5 runs (10 atoms, 3×3×3 k-mesh): from 5 s (bands at 104 k-points) to 17 s (bands at 320 k-points) on 16 vCPUs, summing to 54 s.", "BoltzTraP2, band interpolation and Boltzmann transport (10 atoms, 3 bands, 421 irreducible k-points): 7 s on 4 vCPUs (AMD EPYC).", "Together these used 15 vCPU-minutes."]}}